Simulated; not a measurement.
{"formula": "La3EuZr4O14", "space_group": "R-3m", "property": "magnetic ground state among collinear orders", "method": {"name": "r²SCAN", "program": "dft", "known_error": "On compounds whose moments are Eu's in our tests, it told rightly whether a magnet has a net moment or is an antiferromagnet in 40 of 65, gave a net moment to 25 of the 51 antiferromagnets, and gave moments to all 6 that have no magnetic order. Its competing phases and elements may have used any of our builds. Put on one zero, their energies agreed within 0.13 meV per atom in nine of ten, but about one magnetic run in fifty ended in another state."}, "notes": ["The moments are spins alone, and a site's is that within a sphere whose radius is about 0.4 of its atom's shortest bond.", "A label such as O1 counts that element's sites, in the structure's order.", "r²SCAN puts Eu's filled 4f levels too high, which narrows the gap of a compound of divalent Eu or closes it, and its volume can be 5% too small. It also binds trivalent Eu too weakly, by about 0.6 eV for each Eu atom beyond its usual error, in our test against measurement.", "Beside the open 4f shell of trivalent Ce, Eu or Yb, the gap in r²SCAN usually opens at the 4f levels, and was 4 to 8 times too narrow in our tests on five oxides."], "caution": "Some of these results are doubtful; see the notes after them.", "values": {"magnetic_order": "ferromagnetic", "kind_of_order_is_decided_in_this_method": false, "net_moment_μB_per_formula_unit": 6.0, "magnetisation_T": 0.22, "site_moments_μB": {"Eu": 5.99, "O1": -0.03}, "list_of_orders": [{"order": "parallel spins", "energy_meV_per_magnetic_atom": 0}, {"order": "spins opposed in 1/3 of the Eu–Eu pairs at 7.61 Å", "energy_meV_per_magnetic_atom": 0.2}, {"order": "spins opposed in all of the Eu–Eu pairs at 7.61 Å", "energy_meV_per_magnetic_atom": 0.3}, {"order": "spins opposed in 2/3 of the Eu–Eu pairs at 7.61 Å", "energy_meV_per_magnetic_atom": 0.3}]}, "structure": {"cell": {"a": 7.615, "c": 18.628}, "sites": [["La", "9d", 0.5, 0, 0.5], ["Eu", "3a", 0, 0, 0], ["Zr", "3b", 0, 0, 0.5], ["Zr", "9e", 0.5, 0, 0], ["O", "6c", 0, 0, 0.1211], ["O", "18h", 0.1384, 0.8616, 0.4442], ["O", "18h", 0.139, 0.861, 0.6938]], "relaxed_in": "r²SCAN", "starting_structure": "a guess, made by putting other elements into another crystal's structure, and relaxing or resizing it with learned potentials"}, "ground_state": {"method": "r²SCAN", "program": "dft", "energy_above_hull_meV_per_atom": 1}, "notes_on_the_results": {"notes": ["By their coarse meshes of k-points, the list's energies can be several meV off.", "Its Eu has a moment of about 6 μB, which marks it as trivalent, or nearly so. The real trivalent ion has no moment in its ground state, since its orbital moment, which is left out here, cancels its spin. r²SCAN also puts its one empty majority-spin 4f level at or just above the Fermi level, which closes any real gap or makes it far too narrow.", "The magnetic order is undecided, since the lowest states are too close to rank with confidence. One of them has opposed spins and no net moment, and the values are for another. The spins lie 7.6 Å or more apart and hardly couple, so they would be paramagnetic at all but the lowest temperatures.", "This is the lowest state found from four collinear starts. The list's distances and energies, per Eu, are from rougher runs with fewer k-points, on the structure relaxed from parallel spins. With the full k-points, and relaxed only where that promised a gain, the best other state lies 0.2 meV per Eu higher. The gap depends on the order: in r²SCAN and on the same k-points, another state, with opposed spins and no net moment, has a gap that is 0.07 eV wider."]}}